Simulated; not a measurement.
{"formula": "ScAgAu2Al2", "space_group": "P-3m1", "property": "optical response and colour of a metal", "method": {"name": "r²SCAN", "program": "dft", "known_error": "In our tests on 21 metals, its reflectance near 633 nm missed the measured one by 4 percentage points in the median, but by 19 to 28 in copper, TiN and AuAl₂, and in an earlier test by 38 in VN."}, "notes": ["The spectrum is that of independent particles, without local fields or spin–orbit coupling. The free electrons' damping isn't calculated, but taken as 0.1 eV. The transitions between bands are smeared by 0.1 eV, and their lifetimes, which would smooth peaks and dips, are left out.", "A reflectance is a flat surface's at normal incidence, and the colour is that of its mirror reflection in daylight. They and ε are means over polarisations. The film is free-standing and has that mean ε, and the sunlight is AM1.5G. The sphere is far smaller than the wavelength, and a value for a range is a mean over photon energy.", "r²SCAN puts the filled d bands of Au too high, so any transitions from them begin too low, in a true metal by some tenths of an eV.", "The lowest plasmon is taken as the first energy at which ε₁ rises through zero with an ε₂ under 2, or under 5 if that zero is sharp. The strongest peak of energy loss can lie far higher. Over 8 eV ε₁ often grazes zero, so the plasmon can be many eV wide, and another zero could have counted. Its energy hasn't been tested against measurement."], "values": {"unscreened_plasma_energy_of_free_electrons_eV": 5.52, "least_unscreened_plasma_energy_over_polarisations_eV": 5.42, "polarisation_of_plasmon_and_onset": "none, as they are those of the mean ε", "lowest_plasmon_eV": 12.41, "interband_onset_eV": null, "reflectance_percent": {"450 nm": 49, "550 nm": 56, "633 nm": 58, "650 nm": 58}, "permittivity_at_633_nm": {"ε1": -6.2, "ε2": 17}, "interband_ε2": {"0.5 eV": 51, "0.75 eV": 65, "1 eV": 34, "1.25 eV": 22, "1.5 eV": 20, "2 eV": 16, "3 eV": 11, "5 eV": 5.8}, "plasmonic_quality_−ε1/ε2_at_633_nm": 0.37, "colour_CIELAB": {"L*": 80, "a*": 0, "b*": 6, "C*": 6}, "sunlight_absorbed_by_an_opaque_piece_percent": 35, "daylight_through_a_10_nm_film_percent": 30, "width_of_hyperbolic_range_eV": 0.0, "absorption_of_a_small_sphere_in_water_um2_per_um3": {"400 to 700 nm": 20, "700 to 1350 nm": 5.2}, "mean_interband_ε2_from_800_to_2500_nm": 39}, "structure": {"cell": {"a": 4.446, "c": 6.085}, "sites": [["Sc", "1a", 0, 0, 0], ["Ag", "1b", 0, 0, 0.5], ["Au", "2d", "1/3", "2/3", 0.2422], ["Al", "2d", "1/3", "2/3", 0.7061]], "relaxed_in": "r²SCAN", "starting_structure": "a calculated one from the Alexandria database"}, "ground_state": {"method": "r²SCAN", "program": "dft", "energy_above_hull_meV_per_atom": 39, "magnetic_order": "none"}, "notes_on_the_results": {"notes": ["The free electrons' plasma energy is 5.52 eV (5.4 across c and 5.7 along c). The mean ε₁ first rises through zero at 3.33 eV, but with an ε₂ of 11 that is too damped to count as a plasmon. The lowest zero that is sharp, or has little loss, is the plasmon at 12.41 eV.", "Up to 8 eV, the mean ε₂ of the transitions between bands has a local peak of 13 at 3.7 eV. It is already over 1 at 0.3 eV, the lowest energy that is looked at, so no onset is given. A clear window, in which it stays under 1 just above the plasmon, is looked for only where the plasmon lies under 5 eV.", "At 633 nm, by axis, ε is −3.5 + 13i across c and −12 + 24i along c. Depending on the polarisation, it reflects 53% across c and 67% along c, a contrast of 14 points.", "The absorption of a small sphere of it in water has no strong, clear peak between 0.5 and 5 eV, but rises to 91 μm² per μm³ by 5 eV. The sphere's plasmon needs ε₁ near −3.5 and a small ε₂.", "From 2.49 eV to 3.66 eV, ε₁ is negative for one polarisation and positive for another. But to count as hyperbolic it has to be larger in size than ε₂ in both, and no such range is 0.05 eV wide. Within that stretch it comes nearest at 2.84 eV, where ε is 2.4 + 12i across c and −6.6 + 7.8i along c."]}, "run_times": {"this_property": ["r²SCAN single point with independent-particle optics (6 atoms, 700 k-points, 76 bands, k·p interpolation between the k-points): 57 s on 4 vCPUs (AMD EPYC)."]}}